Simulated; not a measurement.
{"formula": "Ni2Pt", "space_group": "Immm", "property": "orbital make-up of the electronic states", "method": {"name": "r²SCAN, with Löwdin's projections of the states", "program": "our DFT code", "known_error": "In our tests on 61 crystals, our DFT code and VASP agreed within 0.05 eV on a centre and 1 point on a share nine times in ten, but another choice of orbitals often changes a share by 10 to 60% of itself, and typically moves a centre by 0.1 eV, or by 0.3 for an early metal's d and 0.7 for a metal's p."}, "notes": ["Our DFT code projects the states on free atoms' orbitals, made orthogonal by Löwdin's method, and our own script averages over energy, so counts and shares are approximate.", "A shell's centre is the mean energy of the middle 80% of its filled states, over all its element's atoms, and its marks are the means around their 10% and 90% points. Its count includes its share of the bonds, so a formally empty shell has one too.", "Energies are from the Fermi level, and states are counted down to −12 eV. A shell may have gaps between its marks, so its centre is a mean and needn't be a level. Weight in a distant band can pull a mark far out, and the centre too.", "Densities of states are of both spins, and are converged to about 5%, except beside narrow peaks and in dips. Those at the Fermi level are averaged over about 0.1 eV, so beside a steep edge they take in its tail.", "The rest of the states lies in shells that aren't named, such as most elements' outer s, or in no orbital, as between the atoms. Most metals' empty p shells aren't projected on, so their neighbours' counts and shares take in part of that weight.", "These states are calculated without spin–orbit coupling, which would split Pt 5d.", "The remaining notes are on the crystal's structure and ground state.", "r²SCAN can give a metal moments that are too large, or that the real one lacks, and can choose the wrong order."], "structure": {"cell": {"a": 2.66, "b": 3.577, "c": 7.769}, "sites": [["Ni", "4i", 0, 0, 0.3293], ["Pt", "2a", 0, 0, 0]], "relaxed_in": "r²SCAN", "starting_structure": "a calculated one from the Alexandria database"}, "values": {"filled_shells": {"Ni 3d": {"electrons_per_atom": 8.8, "centre_eV": -2.18, "lower_mark_eV": -4.5, "upper_mark_eV": -0.7}, "Pt 5d": {"electrons_per_atom": 9.0, "centre_eV": -3.96, "lower_mark_eV": -6.0, "upper_mark_eV": -1.0}}, "states_at_the_fermi_level_per_eV_per_atom": 1.12, "mean_states_per_eV_per_atom_in_ranges_from_the_fermi_level": {"−1.5 to 0 eV": 1.64, "−0.3 to 0 eV": 0.99, "0 to 0.3 eV": 1.26, "0 to 1.5 eV": 0.66}, "shares_at_the_fermi_level_percent": {"Ni 3d": 74, "Pt 5d": 18, "the rest": 7}, "states_at_the_fermi_level_per_eV_per_atom_of_its_element": {"Ni 3d": 1.24, "Pt 5d": 0.62}}, "ground_state": {"method": "r²SCAN", "program": "our DFT code", "energy_above_hull_meV_per_atom": 15, "magnetic_order": "ferromagnetic"}, "notes_on_the_results": {"notes": ["Within 1.5 eV of the Fermi level the density of states, per eV and atom and averaged over about 0.1 eV, is highest (2.57) at −1.15 eV. Within 1.5 eV of the Fermi level it is lowest (0.26) at the upper end of that range.", "The remaining notes are on the crystal's structure and ground state.", "Another structure of this formula, one from Alexandria in space group Cmcm, lies 8 meV per atom below the crystal."]}, "run_times": {"this_property": ["Our DFT code, r²SCAN single point with density of states (3 atoms, 14×14×14 k-mesh, 26×26×26 k-mesh for the density of states, spin-polarised): 48 s on 16 vCPUs (AMD EPYC)."]}}